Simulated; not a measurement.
{"formula": "NiRhTe4", "space_group": "C2/m", "property": "Bader charges", "method": {"name": "r²SCAN+rVV10, with Bader's analysis of the density", "program": "our DFT code", "known_error": "In our tests on over 100 crystals, our DFT code's and VASP's mean charges of an element differed by 0.01 e in the median, and by about 0.3 e at most, in perchlorates, where our DFT code's match a calculation with all the electrons."}, "notes": ["A Bader charge is not an oxidation state: in a salt it's usually smaller, and in an alloy it also counts how the atoms share the space.", "Our own script averages the atoms' charges, and gives any maximum of the density on a bond between two like atoms of a non-metal or metalloid to those atoms.", "Electrons between the atoms, as in an electride, count as an atom's unless the density has a maximum there.", "The values leave out spin–orbit coupling."], "structure": {"cell": {"a": 12.647, "b": 3.91, "c": 6.781, "beta": 122.86}, "sites": [["Ni", "2a", 0, 0, 0], ["Rh", "2d", 0, 0.5, 0.5], ["Te", "4i", 0.1253, 0, 0.4552], ["Te", "4i", 0.3786, 0, 0.0381]], "relaxed_in": "r²SCAN+rVV10", "starting_structure": "a calculated one, made by putting other elements into a structure from the Materials Project or the Crystallography Open Database and relaxing it with the learned potential PET-OMat"}, "values": {"mean_charges_e": {"Ni": 0.08, "Rh": -0.23, "Te": 0.04}, "mean_basin_volumes_Å3": {"Ni": 12.7, "Rh": 17.7, "Te": 27.6}}, "ground_state": {"method": "r²SCAN+rVV10", "program": "our DFT code", "energy_above_hull_meV_per_atom": 9, "magnetic_order": "none"}, "run_times": {"this_property": ["Our DFT code, r²SCAN+rVV10 single point with Bader charges (6 atoms, 675 k-points): 14 s on 16 vCPUs (AMD EPYC)."]}}